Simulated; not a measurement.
{"material": "amorphous SiO₂/largely crystalline HfO₂ with an oxide layer of 50% Mg and 50% Sm", "family": "dipole layers between amorphous silica and largely crystalline hafnia", "design": {"dopant": "Mg", "codopant": "Sm", "share": 50}, "added_cations_1e14_per_cm2": {"Mg": 3.63, "Sm": 3.63}, "method": "Learned potentials made this structure. NEP89 quenched the two films, and PET-MAD relaxed them, and then, with every mass set to 25 u, melted the middle of the stack at 5000 K, held it at 3200 K for 4.5 ps, cooled it to 1400 K in 9 ps and then to 100 K, and relaxed it. r²SCAN in our DFT code at 500 eV (PAW, Γ point, dipole correction) then relaxed it for up to 12 steps, towards 0.12 eV/Å. Atoms tagged 0 stayed where the potentials put them, and those tagged 2 moved as one body. The undoped stacks' and crystalline oxides' values were calculated beforehand in our DFT code, with the same PAW files. A threshold shift is the vacuum step of a blank, which is the same stack with a layer of HfO₂, less this stack's. The learned potential is poor for open 4f shells, so it melted Y in place of Sm, and only the DFT relaxation tells the two apart. There Sm is trivalent, with its 4f electrons held in the core, so their levels are left out of the gap.", "check_against_measurements": "This method missed its check: for six elements, differences between mean shifts were 0.32 V off, where 0.25 was allowed and predicting no change gives 0.44. That supports a large change's direction, and not its size. The other quantities are unchecked. No measured shift was compared for Sm.", "limits": "There is no silicon channel, gate metal or fixed charge, and the layer was put at the interface by hand. The potentials have no explicit long-range electrostatics. PET-MAD's energies favour large dipoles more than r²SCAN's do, so it probably exaggerates differences between layers. The slab's free faces can set its gap. The melt's height is fixed by an assumed volume for each oxide, which the added thickness mostly repeats.", "note": "This is one small glass. Its step scatters from glass to glass by 0.6 to 1.2 V, depending on the layer, so only the mean of many is a prediction. A state's shares are as our DFT code divides it among the atoms, and another division would give other shares.", "caution": "Some of these results are doubtful; see the notes after them.", "zero_of_the_shifts": "The blank only adds HfO₂ to HfO₂, which should shift nothing, yet its vacuum step lies 0.26 ± 0.05 V from that of the stack with no layer, for an unknown cause. So the zero of these shifts is unsure by about that much, and those from the blank were mostly more negative than the measured ones.", "threshold_shift_of_all_cells_V": {"mean": -0.436, "standard_error": 0.072, "cells": 128, "mean_from_the_stack_with_no_layer": -0.172}, "r2SCAN": {"vacuum_step_hafnia_less_silica_eV": -1.831, "slab_gap_eV": 4.082, "highest_filled_state_shares": {"Si": 0.02, "O": 0.94, "Hf": 0.02, "Sm": 0.01, "Mg": 0.0}, "lowest_empty_state_shares": {"Si": 0.0, "O": 0.4, "Hf": 0.6, "Sm": 0.0, "Mg": 0.0}, "threshold_shift_V": -0.001, "largest_force_left_eV_per_angstrom": 0.093, "dopants": {"Mg": {"effective_coordination_number": 4.44, "oxygen_bond_angstrom": 2.063, "share_of_its_oxygens_on_Si": 0.41, "share_of_its_oxygens_on_Hf": 0.65}, "Sm": {"effective_coordination_number": 5.7, "oxygen_bond_angstrom": 2.345, "share_of_its_oxygens_on_Si": 0.56, "share_of_its_oxygens_on_Hf": 0.5}}, "Si_O_Si_bridges": 40, "oxygens_on_one_Si": 16, "O_O_bonds": 0}, "structure_from_the_learned_potentials": {"cell_angstrom": [10.5, 10.5, 29.0], "elements": "Si O O O O Si O Si O O O O O O O O Si O O O O Si Si O Si Si Si Si O O O O O O O O O Si O O O Si Si O O O Si O Si Si Si Si O O Si O O O O O O O Si Si O O Si Si O Si O O Hf O O O Hf O O Hf O Hf Hf Hf O O O Hf Hf Hf O O O O O O O O O O O Hf O Hf Hf O O O Hf Hf O Hf O Hf O O O O O Hf Hf O O O O O Hf O O O O Hf Hf O Hf O O O O O O O Hf Hf O Sm O Mg Sm O Sm O Mg Sm Mg O O O Mg O O O", "tags": "111110011001101000000000011101110111111111001001100110110110101100000001212111111121211212121212122122221121111111212222212221112212211122221222111111111111111111", "positions_angstrom": [[1.064, 9.824, 13.619], [0.433, 5.788, 15.636], [3.518, 1.078, 18.31], [2.506, 6.893, 11.997], [4.068, 10.481, 10.587], [8.188, 0.898, 6.988], [1.486, 5.811, 5.339], [2.662, 0.244, 11.35], [0.624, 5.142, 12.421], [5.612, 6.841, 7.336], [10.018, 4.666, 8.598], [7.868, 3.127, 10.093], [8.824, 4.144, 13.683], [2.063, 1.444, 7.959], [8.681, 9.088, 10.66], [3.98, 1.221, 6.01], [5.26, 0.381, 6.581], [0.76, 6.857, 7.654], [5.217, 0.581, 8.182], [10.128, 4.132, 6.092], [8.543, 2.496, 7.315], [6.962, 6.324, 8.134], [1.515, 7.2, 6.248], [6.756, 0.891, 6.176], [4.861, 9.972, 9.29], [1.994, 5.482, 11.513], [9.149, 2.17, 10.545], [7.728, 10.331, 14.735], [9.312, 0.175, 6.014], [2.587, 1.69, 11.992], [1.243, 4.4, 17.722], [3.228, 4.408, 11.879], [3.102, 7.544, 6.462], [10.297, 9.931, 12.606], [4.112, 9.969, 16.532], [2.395, 9.737, 12.65], [6.255, 9.416, 9.894], [9.646, 4.447, 12.315], [1.558, 10.456, 10.187], [10.18, 1.574, 9.415], [6.635, 5.495, 9.487], [5.146, 0.706, 16.244], [1.259, 4.335, 6.052], [4.125, 8.691, 8.597], [1.583, 5.521, 9.944], [7.865, 5.227, 7.269], [2.407, 1.551, 6.329], [8.553, 5.261, 11.383], [1.01, 4.342, 16.066], [0.943, 5.465, 8.475], [9.067, 4.085, 7.347], [7.736, 9.154, 9.326], [7.818, 9.614, 13.258], [0.387, 9.993, 7.878], [8.81, 10.007, 12.0], [4.618, 5.505, 13.844], [1.448, 0.438, 5.633], [8.453, 1.009, 11.469], [6.013, 4.389, 11.692], [7.754, 7.709, 8.567], [10.027, 3.053, 11.564], [8.077, 10.421, 8.333], [7.262, 4.569, 10.659], [4.694, 4.387, 12.668], [0.643, 8.482, 5.696], [5.111, 9.277, 6.257], [0.287, 9.986, 6.255], [4.492, 8.036, 7.14], [2.027, 2.975, 5.595], [0.948, 0.635, 8.879], [1.867, 4.512, 7.556], [4.89, 3.054, 13.606], [8.598, 9.79, 22.122], [8.874, 9.901, 19.878], [4.718, 9.784, 23.609], [6.165, 0.866, 17.565], [10.174, 1.109, 19.477], [2.392, 3.876, 15.339], [8.786, 1.093, 17.854], [10.385, 8.056, 19.506], [3.667, 2.829, 20.074], [4.984, 7.992, 19.595], [0.764, 1.029, 23.22], [2.345, 9.832, 18.308], [7.483, 1.042, 21.839], [8.913, 6.238, 19.945], [3.648, 6.336, 16.286], [6.015, 1.036, 23.233], [4.725, 8.024, 16.351], [3.356, 6.274, 22.128], [3.652, 9.757, 20.021], [1.909, 9.776, 23.647], [6.205, 6.362, 19.726], [4.718, 6.278, 23.61], [3.75, 4.248, 17.979], [1.91, 6.274, 23.647], [6.174, 0.311, 15.014], [7.163, 6.29, 23.661], [1.913, 2.775, 23.646], [0.915, 6.325, 19.405], [4.768, 4.534, 21.645], [0.766, 8.027, 23.224], [4.764, 1.032, 21.647], [0.765, 4.527, 23.223], [2.406, 2.751, 18.456], [7.229, 3.296, 15.982], [4.721, 2.786, 23.602], [3.697, 6.214, 19.958], [7.562, 2.896, 17.964], [7.653, 6.274, 18.18], [3.535, 8.08, 18.148], [5.037, 0.997, 19.588], [10.346, 3.247, 15.865], [10.273, 4.603, 19.508], [10.011, 1.041, 21.636], [6.157, 2.72, 19.449], [10.015, 8.035, 21.64], [4.768, 8.026, 21.65], [9.968, 9.79, 23.594], [6.014, 4.536, 23.235], [8.601, 6.29, 22.128], [8.244, 9.429, 15.999], [7.486, 8.038, 21.843], [7.164, 2.788, 23.655], [7.16, 9.788, 23.652], [8.89, 4.5, 17.993], [5.027, 4.588, 19.527], [6.198, 9.778, 19.6], [2.237, 1.027, 21.831], [9.969, 6.285, 23.601], [8.874, 2.765, 19.904], [8.599, 2.791, 22.124], [3.354, 9.778, 22.13], [6.291, 8.029, 17.714], [7.686, 9.769, 18.158], [0.948, 9.854, 19.783], [10.012, 4.538, 21.639], [2.241, 8.025, 21.838], [7.486, 4.543, 21.844], [2.237, 4.526, 21.833], [0.915, 2.834, 19.784], [9.971, 2.786, 23.596], [6.017, 8.034, 23.237], [3.354, 2.778, 22.125], [4.543, 8.243, 14.49], [9.954, 7.747, 16.04], [8.878, 8.057, 18.136], [10.27, 1.323, 15.939], [2.89, 7.053, 14.037], [1.176, 0.622, 14.618], [4.75, 4.302, 15.838], [4.306, 2.022, 15.906], [2.585, 6.17, 18.168], [2.862, 2.098, 14.03], [7.552, 2.673, 14.152], [0.975, 8.465, 14.502], [6.282, 4.718, 17.839], [0.911, 8.463, 17.639], [8.858, 4.638, 15.614], [8.196, 6.376, 16.225], [1.037, 1.102, 17.784], [8.656, 1.146, 14.691]]}, "structure_after_r2SCAN": {"cell_angstrom": [10.5, 10.5, 29.0], "elements": "Si O O O O Si O Si O O O O O O O O Si O O O O Si Si O Si Si Si Si O O O O O O O O O Si O O O Si Si O O O Si O Si Si Si Si O O Si O O O O O O O Si Si O O Si Si O Si O O Hf O O O Hf O O Hf O Hf Hf Hf O O O Hf Hf Hf O O O O O O O O O O O Hf O Hf Hf O O O Hf Hf O Hf O Hf O O O O O Hf Hf O O O O O Hf O O O O Hf Hf O Hf O O O O O O O Hf Hf O Sm O Mg Sm O Sm O Mg Sm Mg O O O Mg O O O", "tags": "111110011001101000000000011101110111111111001001100110110110101100000001212111111121211212121212122122221121111111212222212221112212211122221222111111111111111111", "positions_angstrom": [[1.113, 10.132, 13.512], [0.554, 6.146, 15.451], [3.684, 1.447, 18.19], [2.59, 7.013, 11.817], [4.119, 10.566, 10.566], [8.188, 0.898, 6.988], [1.486, 5.811, 5.339], [2.708, 0.423, 11.243], [0.771, 5.186, 12.379], [5.612, 6.841, 7.336], [10.018, 4.666, 8.598], [7.967, 3.23, 10.004], [8.861, 4.409, 13.55], [2.063, 1.444, 7.959], [8.705, 9.127, 10.643], [3.98, 1.221, 6.01], [5.26, 0.381, 6.581], [0.76, 6.857, 7.654], [5.217, 0.581, 8.182], [10.128, 4.132, 6.092], [8.543, 2.496, 7.315], [6.962, 6.324, 8.134], [1.515, 7.2, 6.248], [6.756, 0.891, 6.176], [4.861, 9.972, 9.29], [2.116, 5.559, 11.449], [9.207, 2.253, 10.495], [7.751, 10.684, 14.584], [9.312, 0.175, 6.014], [2.61, 1.931, 11.711], [1.387, 4.738, 17.523], [3.392, 4.537, 11.914], [3.102, 7.544, 6.462], [10.345, 10.14, 12.498], [4.194, 10.326, 16.401], [2.485, 10.051, 12.624], [6.255, 9.405, 9.891], [9.756, 4.576, 12.215], [1.591, 10.456, 10.164], [10.226, 1.62, 9.392], [6.623, 5.527, 9.483], [5.216, 1.071, 16.114], [1.259, 4.335, 6.052], [4.125, 8.691, 8.597], [1.65, 5.479, 9.91], [7.865, 5.227, 7.269], [2.407, 1.551, 6.329], [8.748, 5.395, 11.194], [1.138, 4.703, 15.873], [0.943, 5.465, 8.475], [9.067, 4.085, 7.347], [7.735, 9.157, 9.319], [7.877, 9.802, 13.208], [0.387, 9.993, 7.878], [8.842, 10.132, 11.916], [4.867, 5.803, 13.692], [1.448, 0.438, 5.633], [8.444, 1.099, 11.348], [6.257, 4.492, 11.7], [7.754, 7.709, 8.567], [10.064, 3.12, 11.552], [8.077, 10.421, 8.333], [7.418, 4.671, 10.585], [4.915, 4.612, 12.612], [0.643, 8.482, 5.696], [5.111, 9.277, 6.257], [0.287, 9.986, 6.255], [4.492, 8.036, 7.14], [2.027, 2.975, 5.595], [0.948, 0.635, 8.879], [1.867, 4.512, 7.556], [5.138, 3.292, 13.567], [8.85, 10.178, 21.95], [9.09, 10.291, 19.695], [4.97, 10.171, 23.436], [6.284, 1.218, 17.397], [10.385, 1.487, 19.294], [2.524, 4.332, 15.108], [8.961, 1.476, 17.66], [10.572, 8.456, 19.317], [3.876, 3.215, 19.903], [5.161, 8.375, 19.413], [1.016, 1.417, 23.047], [2.527, 10.207, 18.14], [7.735, 1.429, 21.667], [9.121, 6.605, 19.78], [3.842, 6.702, 16.167], [6.267, 1.424, 23.06], [4.866, 8.4, 16.176], [3.607, 6.662, 21.956], [3.867, 10.124, 19.852], [2.161, 10.164, 23.474], [6.392, 6.748, 19.58], [4.97, 6.666, 23.438], [3.895, 4.648, 17.856], [2.162, 6.662, 23.475], [6.192, 0.651, 14.852], [7.415, 6.678, 23.488], [2.165, 3.163, 23.474], [1.099, 6.711, 19.184], [5.02, 4.922, 21.472], [1.018, 8.415, 23.051], [5.016, 1.419, 21.475], [1.017, 4.914, 23.05], [2.584, 3.122, 18.287], [7.346, 3.626, 15.854], [4.973, 3.174, 23.429], [3.894, 6.601, 19.797], [7.751, 3.267, 17.832], [7.809, 6.643, 18.046], [3.675, 8.444, 17.99], [5.226, 1.371, 19.424], [10.49, 3.597, 15.659], [10.469, 4.985, 19.315], [10.263, 1.429, 21.463], [6.36, 3.078, 19.298], [10.267, 8.423, 21.467], [5.02, 8.414, 21.478], [10.22, 10.178, 23.421], [6.266, 4.924, 23.062], [8.853, 6.678, 21.956], [8.287, 9.85, 15.884], [7.738, 8.426, 21.67], [7.416, 3.175, 23.482], [7.412, 10.175, 23.48], [9.066, 4.875, 17.817], [5.206, 4.961, 19.376], [6.401, 10.162, 19.457], [2.489, 1.414, 21.659], [10.221, 6.672, 23.429], [9.084, 3.145, 19.724], [8.851, 3.178, 21.952], [3.606, 10.165, 21.957], [6.432, 8.41, 17.566], [7.841, 10.149, 18.004], [1.159, 10.237, 19.641], [10.264, 4.926, 21.466], [2.493, 8.413, 21.666], [7.737, 4.931, 21.672], [2.489, 4.914, 21.661], [1.12, 3.226, 19.628], [10.223, 3.174, 23.423], [6.268, 8.422, 23.065], [3.605, 3.166, 21.952], [4.606, 8.588, 14.332], [10.012, 8.124, 15.85], [9.007, 8.422, 17.991], [10.265, 1.692, 15.745], [2.934, 7.27, 13.93], [1.167, 0.953, 14.472], [4.992, 4.642, 15.737], [4.344, 2.377, 15.827], [2.784, 6.532, 18.006], [2.902, 2.463, 13.797], [7.454, 3.022, 13.977], [1.094, 8.771, 14.368], [6.46, 5.073, 17.725], [1.034, 8.894, 17.479], [8.955, 4.951, 15.45], [8.24, 6.688, 16.06], [1.21, 1.491, 17.628], [8.642, 1.513, 14.464]]}, "notes_on_the_results": {"known_limit": "Where our DFT code holds a lanthanide's 4f shell in the core, it uses pslibrary's PAW files with an added f projector. That projector was set by agreement with VASP, so a repeat in VASP isn't wholly independent. "}, "run_times": ["melt and quench of 2 cells with the learned potential PET-MAD, 64 runs (162 atoms): 2,073 to 5,385 s each on 4 vCPUs (AMD EPYC, Intel Xeon).", "r²SCAN relaxation in our DFT code, 128 runs (162 atoms): 126 to 837 s each on 16 vCPUs (AMD EPYC, Intel Xeon).", "HSE06 single point in our DFT code, 4 runs (162 atoms): 454 to 574 s each on 16 vCPUs (AMD EPYC)."]}